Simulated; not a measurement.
{"formula": "ScHf2Zn3", "space_group": "P4/mmm", "property": "orbital make-up of the electronic states", "method": {"name": "r²SCAN, with Löwdin's projections of the states", "program": "our DFT code", "known_error": "In our tests on 61 crystals, our DFT code and VASP agreed within 0.05 eV on a centre and 1 point on a share nine times in ten, but another choice of orbitals often changes a share by 10 to 60% of itself, and typically moves a centre by 0.1 eV, or by 0.3 for an early metal's d and 0.7 for a metal's p."}, "notes": ["Our DFT code projects the states on free atoms' orbitals, made orthogonal by Löwdin's method, and our own script averages over energy, so counts and shares are approximate.", "A shell's centre is the mean energy of the middle 80% of its filled states, over all its element's atoms, and its marks are the means around their 10% and 90% points. Its count includes its share of the bonds, so a formally empty shell has one too.", "In our tests against measurement (in arXiv:1505.05245 and arXiv:2007.11150), r²SCAN put the d states of Zn and Cd 1.6 to 3.2 eV too high.", "Energies are from the Fermi level, and states are counted down to −17 eV. A shell may have gaps between its marks, so its centre is a mean and needn't be a level. Weight in a distant band can pull a mark far out, and the centre too.", "Densities of states are of both spins, and are converged to about 5%, except beside narrow peaks and in dips. Those at the Fermi level are averaged over about 0.1 eV, so beside a steep edge they take in its tail.", "The rest of the states lies in shells that aren't named, such as most elements' outer s, or in no orbital, as between the atoms. Most metals' empty p shells aren't projected on, so their neighbours' counts and shares take in part of that weight.", "The d shell of Sc is wide enough to take in part of the neighbours' states, so its weight in the filled states and at the Fermi level can be too high.", "These states are calculated without spin–orbit coupling, which would split Hf 5d."], "values": {"filled_shells": {"Sc 3d": {"electrons_per_atom": 2.2, "centre_eV": -1.54, "lower_mark_eV": -4.9, "upper_mark_eV": -0.2}, "Hf 5d": {"electrons_per_atom": 3.6, "centre_eV": -1.88, "lower_mark_eV": -5.4, "upper_mark_eV": -0.3}, "Zn 3d": {"electrons_per_atom": 9.9, "centre_eV": -7.3, "lower_mark_eV": -7.5, "upper_mark_eV": -7.1}}, "states_at_the_fermi_level_per_eV_per_atom": 0.64, "mean_states_per_eV_per_atom_in_ranges_from_the_fermi_level": {"−1.5 to 0 eV": 0.68, "−0.3 to 0 eV": 0.8, "0 to 0.3 eV": 0.42, "0 to 1.5 eV": 0.61}, "shares_at_the_fermi_level_percent": {"Hf 5d": 56, "Sc 3d": 27, "Zn 3d": 1, "the rest": 16}, "states_at_the_fermi_level_per_eV_per_atom_of_its_element": {"Sc 3d": 1.02, "Hf 5d": 1.08, "Zn 3d": 0.016}}, "structure": {"cell": {"a": 3.277, "c": 9.983}, "sites": [["Sc", "1a", 0, 0, 0], ["Hf", "2g", 0, 0, 0.3341], ["Zn", "1d", 0.5, 0.5, 0.5], ["Zn", "2h", 0.5, 0.5, 0.1679]], "relaxed_in": "r²SCAN", "starting_structure": "a calculated one from the Alexandria database"}, "ground_state": {"method": "r²SCAN", "program": "our DFT code", "energy_above_hull_meV_per_atom": 21, "magnetic_order": "none"}, "notes_on_the_results": {"notes": ["Within 1.5 eV of the Fermi level the density of states, per eV and atom and averaged over about 0.1 eV, is highest (0.97) at −0.30 eV. It stays above half of that from −2.03 to +0.13 eV, which reaches beyond those 1.5 eV. Within 1.5 eV of the Fermi level it is lowest (0.28) at +0.55 eV."]}, "run_times": {"this_property": ["Our DFT code, r²SCAN single point with density of states (6 atoms, 484 k-points, 2,800-point k-mesh for the density of states): 35 s on 4 vCPUs (AMD EPYC)."]}}